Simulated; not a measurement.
{"formula": "W3Mo", "space_group": "P4/mmm", "property": "pair of antisites", "of": {"defect": "Mo and W on each other's sites", "charge": 0}, "method": {"name": "r²SCAN supercell, relaxed in a fixed cell", "program": "dft", "known_error": "It wasn't checked against measurement; in our tests larger cells changed it by up to 0.52 eV, and may change it by more where the two atoms aren't neighbours or leave their sites."}, "notes": ["Two nearby atoms of unlike elements, from among Mo and W, were exchanged in a supercell of 48 atoms that repeats every 9.5 Å, and all atoms were relaxed in the fixed cell.", "An element's sites are numbered in the order in which the structure lists them.", "The values leave out spin–orbit coupling."], "structure": {"cell": {"a": 4.475, "c": 3.164}, "sites": [["W", "1a", 0, 0, 0], ["W", "2e", 0, 0.5, 0.5], ["Mo", "1c", 0.5, 0.5, 0]], "relaxed_in": "r²SCAN", "starting_structure": "a calculated one from the Alexandria database"}, "values": {"energy_to_exchange_two_nearby_atoms_eV": 0.0}, "ground_state": {"method": "r²SCAN", "program": "dft", "energy_above_hull_meV_per_atom": 3, "magnetic_order": "none"}, "notes_on_the_results": {"notes": ["The cheapest pair is Mo–W1 (3.16 Å), whose exchange takes 0.00 eV.", "The mean distance to the atoms that were nearest to each site goes from 2.74 to 2.74 Å with W on Mo's site (8 W) and from 2.74 to 2.74 Å with Mo on W1's site (8 W).", "A learned potential (PET-OMat) gave DFT its first guesses, and found no other low minimum by pushing the atoms around this pair, leaving aside any in which it goes back. Also relaxed: Mo–W2 (2.74 Å), 0.02 eV higher."]}, "run_times": {"this_property": ["The learned potential PET-OMat, relaxations of a supercell with an antisite pair (48 atoms, 2 defect positions): 18 s on 16 vCPUs (Intel Xeon).", "r²SCAN relaxation in a fixed cell, 3 runs (48 atoms, 3×3×3 k-mesh): from 47 s (3 steps) to 73 s (5 steps) on 16 vCPUs (AMD EPYC), summing to 3.0 min.", "r²SCAN single point, 7 runs: from 20 s (4 atoms, 2,160 k-points) to 3.9 min (48 atoms, 180 k-points) on 16 vCPUs (AMD EPYC), summing to 14 min.", "r²SCAN single point (4 atoms, 324 k-points): 7 s on 4 vCPUs (AMD EPYC).", "Together these used 4.5 vCPU-hours.", "Its runs, timed or not, include those on the perfect crystal."]}}